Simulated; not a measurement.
{"formula": "Ba3Ag2Ga4", "space_group": "C2/m", "property": "Bader charges", "method": {"name": "r²SCAN, with Bader's analysis of the density", "program": "our DFT code", "known_error": "In our tests on over 100 crystals, our DFT code's and VASP's mean charges of an element differed by 0.01 e in the median, and by about 0.3 e at most, in perchlorates, where our DFT code's match a calculation with all the electrons."}, "notes": ["Sites are numbered by element in the order of the structure's list, and are given only where an element's atoms differ by 0.05 e or more.", "A Bader charge is not an oxidation state: in a salt it's usually smaller, and in an alloy it also counts how the atoms share the space.", "Our own script averages the atoms' charges, and gives any maximum of the density on a bond between two like atoms of a non-metal or metalloid to those atoms.", "Electrons between the atoms, as in an electride, count as an atom's unless the density has a maximum there."], "structure": {"cell": {"a": 12.536, "b": 4.483, "c": 9.471, "beta": 97.89}, "sites": [["Ba", "2a", 0, 0, 0], ["Ba", "4i", 0.3245, 0, 0.3304], ["Ag", "4i", 0.3929, 0, 0.7262], ["Ga", "4i", 0.0496, 0, 0.3962], ["Ga", "4i", 0.277, 0, 0.9512]], "relaxed_in": "r²SCAN", "starting_structure": "a calculated one from the Alexandria database"}, "values": {"mean_charges_e": {"Ba": 1.24, "Ag": -0.7, "Ga": -0.58}, "charges_of_unlike_sites_e": {"Ga1": -0.54, "Ga2": -0.62}, "mean_basin_volumes_Å3": {"Ba": 29.7, "Ag": 29.9, "Ga": 28.7}}, "ground_state": {"method": "r²SCAN", "program": "our DFT code", "energy_above_hull_meV_per_atom": 60, "magnetic_order": "none"}, "run_times": {"this_property": ["Our DFT code, r²SCAN single point with Bader charges (9 atoms, 384 k-points): 22 s on 16 vCPUs (AMD EPYC)."]}}